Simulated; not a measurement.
{"formula": "Sr3WN4", "space_group": "Pmn2_1", "property": "point defect", "of": {"defect": "Sr vacancy", "site": ["Sr", "2a", 0, 0.1437, 0]}, "method": {"name": "r²SCAN supercell at one k-point, searched from several starting structures in PBEsol, corrected for its size, and set against HSE06's band edges", "program": "VASP 6.6.1, with our DFT code for the band edges and the permittivity, and pydefect 0.10.1 for the correction", "known_error": "This sort of defect wasn't checked systematically, but donors' levels deeper than 0.1 eV were 0.4 eV from measured ones on average, and anion vacancies' 0.6 eV, and localised holes were up to 0.8 eV too deep; formation energies were 0.5 eV off for Schottky and Frenkel pairs, nearly all in halides, and a like calculation of neutral oxygen vacancies was 0.8 eV off."}, "notes": ["At a charge of 0 or above, the vacancy's holes can bond the anions around it in many ways. So further starting structures brought those anions together, or moved one towards the empty site. The most promising new structures, if any, were also relaxed in r²SCAN, and count where it finds them clearly lower. A still lower one isn't ruled out.", "N₂ is taken as no richer than at 1000 K and 1 bar, and all else is at 0 K.", "The remaining notes are on the crystal's structure and ground state.", "The gap in r²SCAN is typically 20 to 30% too narrow, by our tests."], "caution": "Some of these results are doubtful; see the notes after them.", "values": {"host_band_gap_eV": 3.13, "stable_charges": null, "transition_levels": [{"charges": "0/-1", "above_valence_band_eV": null, "below_conduction_band_eV": null}, {"charges": "-1/-2", "above_valence_band_eV": 1.12, "below_conduction_band_eV": 2.01, "kind": "hole localised at the defect"}], "formation_energy_with_fermi_level_at_valence_band_top_eV": {"+3": null, "0": null, "-1": 5.18, "-2": 6.3}, "formation_energy_with_fermi_level_in_mid_gap_eV": 3.17, "growth_for_these_energies": {"favours_the_defect": "most", "chemical_potentials_from_elements_at_0_K_eV": {"Sr": -0.89}, "in_equilibrium_with": ["N₂ gas at 1000 K and 1 bar", "solid Sr₅W₂N₇ (structure by analogy)"]}, "opposite_growth": {"chemical_potentials_from_elements_at_0_K_eV": {"Sr": -0.13}, "in_equilibrium_with": ["solid Sr₅W₂N₇ (structure by analogy)", "solid Sr₂N from the Materials Project"], "adds_to_formation_energy_eV": 0.76}, "unpaired_electrons": {"-1": 1, "-2": 0}, "capture_of_a_carrier": {"charge_before": -1, "captures": "electron", "zero_phonon_line_eV": 2.01, "relaxation_energy_eV": 0.38, "mean_phonon_energy_meV": 60, "huang_rhys_factor": 6.3, "classical_barrier_to_nonradiative_capture_eV": 1.75, "emission_peak_if_radiative_eV": 1.63, "emission_width_at_300_K_eV": 0.39}}, "structure": {"cell": {"a": 7.922, "b": 6.885, "c": 5.69}, "sites": [["Sr", "2a", 0, 0.1437, 0], ["Sr", "4b", 0.2433, 0.3255, 0.4989], ["W", "2a", 0, 0.821, 0.4662], ["N", "2a", 0, 0.0878, 0.5459], ["N", "2a", 0, 0.8161, 0.142], ["N", "4b", 0.2023, 0.692, 0.5525]], "relaxed_in": "r²SCAN", "starting_structure": "a calculated one from the Open Quantum Materials Database"}, "ground_state": {"method": "r²SCAN", "program": "our DFT code", "energy_above_hull_meV_per_atom": 49, "magnetic_order": "none"}, "notes_on_the_results": {"notes": ["Charges from +4 to −2 were calculated, in a supercell of 64 atoms whose images lie 11.4 Å apart. There, at one mean-value k-point, away from Γ, VASP relaxed 24 defect structures with PBEsol, and then, with r²SCAN, the best at each charge that the defect held. A relaxation stops, often at its first step in the second functional, once it is predicted to gain under 4 meV more in the first or 8 meV in the second, and that gain is counted. One that runs out of steps may have up to 50 meV left. The size correction (after Kumagai and Oba) uses a static permittivity of 8.9 to 11.7 by axis. Of two sites it is on the one that is lowest at a charge of −2, by 0.40 eV in PBEsol. Its other charges were started only there, and on another site its levels may differ.", "Aligned by the mean electrostatic potential, HSE06's valence-band top lies 0.49 eV below r²SCAN's, and its conduction-band bottom 0.16 eV above r²SCAN's, whose gap is 2.48 eV with the supercell's settings. These values leave out spin–orbit coupling, which hardly changes the ground state's gap. Unless it is said below, a deep level stays put while those edges move, so its depth changes by that edge's shift.", "The level (0/−1) isn't given: a further hole may well be held like the one before it, but this method can't show how deeply. At the level (−1/−2) the hole is localised on and around one N (one with 3 Sr and 1 W neighbours). Its energy is taken from the orbital that it empties, in the distorted cell with that orbital filled, since r²SCAN would spread it out, and moves with the valence-band top from r²SCAN to HSE06.", "At a charge of −2, its 4 nearest N (at first 2.40 to 2.63 Å away) move by up to 0.3 Å outwards and 0.2 Å inwards. At a charge of +3, with one unpaired electron and 79% of the atoms' spin on one W, one N atom nearby moves 2.8 Å, into the empty site, and then has 2 N at 1.32 to 1.36 Å. At a charge of −1 the defect has the localised hole. 36% of its orbital is on one N, with 47% in all on three more N nearby. The first N's bond to W, of 1.88 Å, hardly changes, and its 3 bonds to Sr, of 2.51 Å, lengthen by 0.05 Å.", "At a charge of −1 the defect can capture an electron from the conduction-band bottom, which frees 2.01 eV. The atoms then move, by 1.6 amu^½ Å in mass-weighted distance, and give 0.38 eV to phonons, so the emission peaks at 1.63 eV. Of that relaxation, 0.17 eV is the correction for the cell's size, mostly for the ions' polarisation beyond it. The motion and its forces are only those within the cell. By the forces that set off that motion, the phonons' mean energy is 60 meV, and so the Huang–Rhys factor is 6.3. That makes the band 0.36 eV wide at half its height in the cold, and 0.39 eV at 300 K. The two states' parabolas cross 1.7 eV up, which is the classical barrier to capture without light. Any error in HSE06's gap passes into these energies. Stiff modes rule the phonons' mean energy, so the Huang–Rhys factor is a lower bound. In our tests in GaN, this method's emission peaks were 0.15 to 0.9 eV too low.", "Where this defect's charge is +4, +3, +2 or +1, an atom has left its site, or a carrier lies some way off, so the defect has no clear centre. The size correction's point charge is then put at whichever of several places, among the defect's parts, makes the correction largest. One point charge describes so extended a defect only roughly, so those energies and their levels are less sure.", "The closed shell at a charge of +2 came out unstable beside a stable open one, from whose structure it wasn't started. So a lower form or spin of it may have been missed, and its energy and levels aren't settled. With the Fermi level at the valence-band top, W on Sr's site and a distant vacancy of W together may cost less, so there this vacancy may turn into such a pair. Whether a charge more positive than 0 is stable isn't known, since that turns on an energy that this method can't give.", "These numbers aren't settled, and are only for information. The charges that came out stable are +3, −1 and −2.", "Only the nearest neighbours are listed, so longer bonds may be left out. HSE06 often makes so wide a gap too narrow, by a few tenths of an eV or, in the widest, by over 2 eV, so levels may lie further from one edge or both than is given, and one just inside the true gap may be missed. The edges' error also passes into the formation energies of charged states, and of those with a shallow or localised carrier.", "Separate calculations, on this crystal or similar ones, suggest that, at a charge of +4, the vacancy may have a lower structure than this search found, in which an atom of another element has left its own site for the empty one. So the values that this is estimated to change most aren't given, and others may be off by some tenths of an eV. The other values and notes are for the structures that were found, which may persist behind a barrier that wasn't calculated.", "At one or more charges, the potentials at the distant atoms, on which the correction for the supercell's size is aligned, disagree among themselves. So that correction is unusually uncertain there, and the values that it's likeliest to spoil aren't given.", "The remaining notes are on the crystal's structure and ground state.", "The crystal lies 49 meV per atom above another structure of this formula, one built by analogy with a form of Sr₃MoN₄, in space group C2/c."]}, "run_times": {"this_property": ["Our DFT code, r²SCAN single point (16 atoms, 36 k-points): 10 s on 4 vCPUs (AMD EPYC).", "Our DFT code, HSE06 single point with band energies (16 atoms, 36 k-points, bands at 1 k-point): 65 s on 16 vCPUs (AMD EPYC).", "Our DFT code, r²SCAN single point with band energies (16 atoms, 90 k-points, bands at 4 k-points): 20 s on 4 vCPUs (AMD EPYC).", "Our DFT code, r²SCAN DFPT Γ-point phonons, permittivity and Born charges with their ground state (16 atoms, 48 k-points, further k-points of its own for the field's response): 57 s on 16 vCPUs (AMD EPYC).", "pydefect, finite-size charge corrections, 27 runs: 2 to 10 s each on 4 vCPUs (AMD EPYC), summing to 2.2 min.", "Its runs, timed or not, include those on the perfect crystal, and any on an element, but not those behind its hull of competing phases."]}}